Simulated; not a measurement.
{"material": "amorphous SiO₂/largely crystalline HfO₂ with an oxide layer of 75% Ac and 25% Ga", "family": "dipole layers between amorphous silica and largely crystalline hafnia", "design": {"dopant": "Ac", "codopant": "Ga", "share": 25}, "added_cations_1e14_per_cm2": {"Ac": 5.44, "Ga": 1.81}, "method": "Learned potentials made this structure. NEP89 quenched the two films, and PET-MAD relaxed them, and then, with every mass set to 25 u, melted the middle of the stack at 5000 K, held it at 3200 K for 4.5 ps, cooled it to 1400 K in 9 ps and then to 100 K, and relaxed it. r²SCAN at 500 eV (PAW, Γ point, dipole correction) then relaxed it for up to 12 steps, towards 0.12 eV/Å. Atoms tagged 0 stayed where the potentials put them, and those tagged 2 moved as one body. The undoped stacks' and crystalline oxides' values were calculated beforehand in the DFT code, with the same PAW files. A threshold shift is the vacuum step of a blank, which is the same stack with a layer of HfO₂, less this stack's.", "check_against_measurements": "This method missed its check: for six elements, differences between mean shifts were 0.32 V off, where 0.25 was allowed and predicting no change gives 0.44. That supports a large change's direction, and not its size. The other quantities are unchecked. No measured shift was compared for Ac. No measured shift was compared for Ga.", "limits": "There is no silicon channel, gate metal or fixed charge, and the layer was put at the interface by hand. The potentials have no explicit long-range electrostatics. PET-MAD's energies favour large dipoles more than r²SCAN's do, so it probably exaggerates differences between layers. The slab's free faces can set its gap. The melt's height is fixed by an assumed volume for each oxide, which the added thickness mostly repeats.", "note": "This is one small glass. Its step scatters from glass to glass by 0.6 to 1.2 V, depending on the layer, so only the mean of many is a prediction. A state's shares are as the DFT code divides it among the atoms, and another division would give other shares.", "zero_of_the_shifts": "The blank only adds HfO₂ to HfO₂, which should shift nothing, yet its vacuum step lies 0.26 ± 0.05 V from that of the stack with no layer, for an unknown cause. So the zero of these shifts is unsure by about that much, and those from the blank were mostly more negative than the measured ones.", "threshold_shift_of_all_cells_V": {"mean": -0.491, "standard_error": 0.072, "cells": 126, "mean_from_the_stack_with_no_layer": -0.238}, "r2SCAN": {"vacuum_step_hafnia_less_silica_eV": -1.473, "slab_gap_eV": 3.772, "highest_filled_state_shares": {"Si": 0.0, "O": 0.94, "Hf": 0.04, "Ga": 0.0, "Ac": 0.02}, "lowest_empty_state_shares": {"Si": 0.0, "O": 0.44, "Hf": 0.56, "Ga": 0.0, "Ac": 0.0}, "threshold_shift_V": 0.206, "largest_force_left_eV_per_angstrom": 0.112, "dopants": {"Ac": {"effective_coordination_number": 6.1, "oxygen_bond_angstrom": 2.55, "share_of_its_oxygens_on_Si": 0.55, "share_of_its_oxygens_on_Hf": 0.59}, "Ga": {"effective_coordination_number": 3.82, "oxygen_bond_angstrom": 1.843, "share_of_its_oxygens_on_Si": 0.5, "share_of_its_oxygens_on_Hf": 0.5}}, "Si_O_Si_bridges": 40, "oxygens_on_one_Si": 16, "O_O_bonds": 0}, "structure_from_the_learned_potentials": {"cell_angstrom": [10.5, 10.5, 30.0], "elements": "Si O Si O O O O O O Si O O Si O O O Si O O O Si O O O Si O O O O O Si O Si Si Si Si Si Si O O O O O Si Si O O O Si O O Si O Si Si O O Si O Si O O O O Si O O O O O Si O O O O Hf O O O O Hf O O Hf O Hf Hf O O O O O Hf O Hf O Hf O Hf Hf Hf O Hf O Hf O Hf O Hf O O Hf O O Hf O Hf O O O O O O Hf Hf Hf Hf O O O O Hf O O O O O O O O O Hf O O Ga O Ac O O O O O O O Ac Ac O O Ga O Ac Ac O Ac", "tags": "11010110011110111000000011111010111100011100100100101001100110111001000112222112122212121111211211121212221122211211221112111221122222221111221211111111111111111111", "positions_angstrom": [[0.789, 4.066, 15.213], [8.072, 7.995, 13.647], [9.562, 9.841, 6.767], [10.263, 7.202, 11.643], [8.583, 8.67, 6.159], [9.585, 4.506, 11.034], [2.352, 0.926, 12.521], [3.155, 3.699, 8.322], [9.185, 4.072, 6.062], [2.567, 6.379, 10.896], [3.518, 10.29, 10.476], [10.42, 9.476, 12.674], [8.066, 7.734, 9.83], [2.905, 9.26, 8.055], [3.019, 7.802, 10.303], [5.899, 3.063, 10.487], [2.586, 9.21, 9.68], [1.441, 1.63, 7.758], [7.373, 2.01, 6.242], [2.531, 6.176, 7.772], [7.741, 3.559, 6.693], [5.068, 5.57, 8.052], [2.299, 7.861, 5.832], [6.284, 1.317, 8.513], [3.71, 0.19, 12.051], [1.377, 2.864, 10.032], [8.941, 9.024, 10.354], [0.224, 1.58, 18.529], [5.739, 6.798, 13.439], [8.574, 0.166, 7.784], [7.45, 4.034, 13.527], [7.752, 3.458, 8.349], [4.019, 9.276, 14.677], [7.036, 2.483, 9.444], [5.058, 2.835, 11.879], [7.175, 6.973, 12.747], [7.122, 0.737, 7.257], [2.515, 6.272, 6.154], [0.587, 4.054, 7.778], [3.988, 9.447, 13.055], [4.986, 1.229, 12.138], [3.681, 5.422, 10.213], [2.121, 0.061, 5.854], [1.067, 1.28, 6.189], [9.284, 2.98, 11.434], [4.037, 5.784, 5.678], [10.129, 0.573, 5.854], [1.02, 9.328, 10.196], [3.575, 5.255, 8.606], [0.416, 9.106, 7.279], [8.339, 2.886, 12.799], [7.108, 8.424, 6.858], [9.113, 6.52, 9.474], [5.492, 5.781, 6.492], [1.964, 9.177, 6.729], [7.158, 7.298, 11.126], [3.545, 3.428, 12.075], [1.657, 3.068, 8.494], [7.347, 8.009, 8.418], [10.155, 5.93, 10.549], [7.881, 5.478, 12.953], [6.373, 9.893, 6.699], [10.299, 4.06, 16.572], [1.203, 5.815, 10.171], [10.324, 8.856, 11.195], [0.985, 2.749, 5.48], [1.237, 5.369, 5.606], [8.368, 2.146, 10.377], [6.233, 7.219, 6.226], [6.572, 4.59, 6.165], [0.334, 4.105, 6.177], [2.484, 6.356, 12.493], [2.761, 6.013, 18.65], [2.284, 8.168, 22.7], [0.521, 3.234, 24.515], [4.033, 7.054, 22.986], [5.779, 5.648, 22.501], [0.589, 1.209, 20.872], [3.814, 1.587, 20.756], [7.537, 0.427, 24.452], [5.853, 7.415, 19.805], [4.029, 3.238, 24.513], [0.528, 0.425, 24.458], [4.027, 1.803, 22.988], [0.358, 0.302, 16.122], [0.533, 7.051, 22.993], [9.126, 5.863, 20.274], [7.525, 3.237, 24.511], [6.556, 3.932, 17.323], [4.103, 7.04, 20.778], [8.916, 8.748, 17.454], [10.258, 5.932, 18.509], [9.276, 4.387, 24.088], [8.584, 6.407, 15.916], [5.583, 0.737, 20.348], [2.272, 0.391, 22.503], [9.278, 1.878, 19.999], [2.088, 4.857, 15.877], [9.388, 0.27, 17.46], [2.275, 4.386, 24.088], [2.115, 1.796, 19.42], [5.777, 2.919, 22.693], [10.454, 9.424, 20.694], [4.026, 5.678, 24.454], [0.523, 1.801, 22.986], [4.04, 8.486, 24.515], [6.686, 3.601, 19.26], [0.092, 7.315, 20.854], [5.778, 4.388, 24.082], [7.533, 8.487, 24.513], [5.784, 8.171, 22.691], [1.452, 4.716, 17.894], [3.936, 2.127, 15.481], [9.276, 5.647, 22.507], [3.279, 5.206, 20.418], [7.654, 5.598, 18.754], [9.286, 9.639, 24.084], [9.287, 8.169, 22.699], [1.781, 3.909, 19.872], [0.818, 8.992, 18.974], [9.03, 10.26, 19.722], [0.538, 8.484, 24.52], [8.273, 1.924, 18.199], [2.337, 1.354, 16.234], [8.379, 4.801, 16.896], [7.528, 1.803, 22.982], [5.786, 9.636, 24.083], [7.623, 7.097, 20.826], [1.038, 7.481, 16.49], [5.781, 0.394, 22.501], [7.524, 5.679, 24.46], [7.533, 7.054, 22.987], [4.03, 0.427, 24.456], [2.274, 2.915, 22.703], [9.282, 0.394, 22.496], [2.27, 5.643, 22.505], [5.87, 3.665, 13.096], [5.048, 4.522, 19.946], [2.316, 2.907, 17.676], [5.679, 9.364, 19.835], [0.527, 5.676, 24.465], [2.285, 9.636, 24.088], [7.294, 1.83, 20.79], [9.275, 2.921, 22.694], [10.376, 7.727, 17.858], [8.796, 3.861, 20.12], [6.968, 8.242, 15.99], [2.855, 0.442, 18.1], [5.365, 9.912, 15.34], [1.13, 2.524, 14.878], [0.084, 2.269, 12.086], [5.637, 1.879, 18.722], [7.649, 3.798, 15.103], [0.21, 4.909, 14.01], [9.898, 0.874, 14.017], [10.418, 7.221, 14.257], [3.878, 7.722, 15.195], [2.762, 9.993, 15.423], [1.933, 2.468, 11.661], [8.144, 0.333, 15.85], [3.914, 5.473, 14.072], [3.024, 8.423, 17.563], [5.456, 7.512, 17.898], [6.067, 1.775, 16.27]]}, "structure_after_r2SCAN": {"cell_angstrom": [10.5, 10.5, 30.0], "elements": "Si O Si O O O O O O Si O O Si O O O Si O O O Si O O O Si O O O O O Si O Si Si Si Si Si Si O O O O O Si Si O O O Si O O Si O Si Si O O Si O Si O O O O Si O O O O O Si O O O O Hf O O O O Hf O O Hf O Hf Hf O O O O O Hf O Hf O Hf O Hf Hf Hf O Hf O Hf O Hf O Hf O O Hf O O Hf O Hf O O O O O O Hf Hf Hf Hf O O O O Hf O O O O O O O O O Hf O O Ga O Ac O O O O O O O Ac Ac O O Ga O Ac Ac O Ac", "tags": "11010110011110111000000011111010111100011100100100101001100110111001000112222112122212121111211211121212221122211211221112111221122222221111221211111111111111111111", "positions_angstrom": [[0.444, 4.016, 14.918], [8.044, 8.029, 13.464], [9.562, 9.841, 6.767], [10.248, 7.121, 11.531], [8.583, 8.67, 6.159], [9.535, 4.445, 10.882], [2.317, 0.925, 12.476], [3.155, 3.699, 8.322], [9.185, 4.072, 6.062], [2.512, 6.344, 10.874], [3.469, 10.308, 10.404], [10.495, 9.346, 12.603], [8.04, 7.696, 9.816], [2.905, 9.26, 8.055], [2.966, 7.793, 10.335], [5.857, 3.1, 10.44], [2.558, 9.187, 9.665], [1.441, 1.63, 7.758], [7.373, 2.01, 6.242], [2.531, 6.176, 7.772], [7.741, 3.559, 6.693], [5.068, 5.57, 8.052], [2.299, 7.861, 5.832], [6.284, 1.317, 8.513], [3.661, 0.208, 11.971], [1.365, 2.883, 10.021], [8.913, 8.976, 10.35], [-0.189, 1.651, 18.252], [5.714, 6.861, 13.481], [8.574, 0.166, 7.784], [7.376, 4.044, 13.415], [7.752, 3.458, 8.349], [3.761, 9.295, 14.544], [7.0, 2.489, 9.429], [4.982, 2.849, 11.811], [7.093, 6.983, 12.66], [7.122, 0.737, 7.257], [2.515, 6.272, 6.154], [0.587, 4.054, 7.778], [3.915, 9.433, 12.93], [4.95, 1.237, 12.058], [3.678, 5.44, 10.203], [2.121, 0.061, 5.854], [1.067, 1.28, 6.189], [9.226, 2.948, 11.354], [4.037, 5.784, 5.678], [10.129, 0.573, 5.854], [0.973, 9.292, 10.092], [3.575, 5.255, 8.606], [0.416, 9.106, 7.279], [8.243, 2.884, 12.687], [7.108, 8.424, 6.858], [9.076, 6.489, 9.401], [5.492, 5.781, 6.492], [1.964, 9.177, 6.729], [7.045, 7.277, 11.039], [3.472, 3.426, 12.013], [1.657, 3.068, 8.494], [7.347, 8.009, 8.418], [10.136, 5.863, 10.441], [7.758, 5.47, 12.789], [6.373, 9.893, 6.699], [9.995, 4.108, 16.299], [1.19, 5.766, 10.072], [10.328, 8.771, 11.124], [0.985, 2.749, 5.48], [1.237, 5.369, 5.606], [8.311, 2.074, 10.326], [6.233, 7.219, 6.226], [6.572, 4.59, 6.165], [0.334, 4.105, 6.177], [2.362, 6.266, 12.462], [2.429, 6.11, 18.397], [1.807, 8.235, 22.407], [0.044, 3.302, 24.222], [3.556, 7.121, 22.693], [5.301, 5.715, 22.208], [0.11, 1.315, 20.595], [3.376, 1.667, 20.49], [7.06, 0.495, 24.159], [5.452, 7.377, 19.507], [3.552, 3.306, 24.22], [0.05, 0.492, 24.164], [3.549, 1.87, 22.695], [0.092, 0.263, 15.936], [0.056, 7.118, 22.7], [8.628, 5.924, 20.018], [7.047, 3.304, 24.218], [6.214, 4.04, 17.094], [3.666, 7.103, 20.516], [8.634, 8.717, 17.244], [9.748, 5.878, 18.256], [8.798, 4.454, 23.795], [8.315, 6.396, 15.741], [5.107, 0.755, 20.032], [1.794, 0.458, 22.21], [8.797, 1.931, 19.659], [1.739, 4.89, 15.482], [9.095, 0.232, 17.202], [1.798, 4.453, 23.795], [1.663, 1.937, 19.105], [5.299, 2.986, 22.4], [10.042, 9.537, 20.439], [3.548, 5.745, 24.161], [0.046, 1.868, 22.693], [3.562, 8.553, 24.222], [6.182, 3.661, 18.997], [-0.388, 7.387, 20.544], [5.301, 4.455, 23.789], [7.055, 8.554, 24.22], [5.306, 8.238, 22.398], [1.093, 4.912, 17.523], [3.678, 2.28, 15.279], [8.799, 5.714, 22.214], [2.811, 5.284, 20.14], [7.125, 5.8, 18.592], [8.809, 9.706, 23.791], [8.809, 8.236, 22.406], [1.309, 4.04, 19.551], [0.447, 9.104, 18.751], [8.611, 10.297, 19.46], [0.06, 8.551, 24.227], [7.869, 1.888, 17.874], [2.092, 1.436, 15.973], [8.107, 4.856, 16.774], [7.051, 1.87, 22.689], [5.308, 9.703, 23.79], [7.19, 7.232, 20.608], [0.788, 7.208, 16.519], [5.303, 0.461, 22.208], [7.047, 5.747, 24.167], [7.055, 7.121, 22.694], [3.552, 0.495, 24.163], [1.797, 2.982, 22.41], [8.804, 0.461, 22.203], [1.792, 5.71, 22.212], [5.786, 3.654, 13.04], [4.577, 4.599, 19.671], [1.903, 3.035, 17.377], [5.164, 9.369, 19.534], [0.05, 5.743, 24.172], [1.807, 9.704, 23.795], [6.829, 1.85, 20.511], [8.798, 2.988, 22.402], [10.051, 7.717, 17.73], [8.268, 3.914, 19.773], [6.679, 8.229, 15.702], [2.486, 0.572, 17.87], [5.045, 9.965, 15.293], [0.815, 2.475, 14.652], [-0.007, 2.183, 11.976], [5.217, 1.941, 18.439], [7.522, 3.803, 14.987], [-0.183, 4.789, 13.693], [9.632, 0.71, 13.802], [10.326, 7.118, 14.124], [3.608, 7.748, 15.049], [2.478, 10.035, 15.207], [1.842, 2.453, 11.664], [7.875, 0.256, 15.591], [3.822, 5.39, 14.058], [2.762, 8.544, 17.406], [5.072, 7.514, 17.625], [5.892, 1.815, 15.981]]}, "run_times": ["melt and quench of 2 cells with the learned potential PET-MAD, 64 runs (164 atoms): 3,773 to 7,438 s each on 4 vCPUs (AMD EPYC).", "r²SCAN relaxation, 128 runs (164 atoms): 340 to 8,489 s each on 16 vCPUs (AMD EPYC, Intel Xeon).", "HSE06 single point, 4 runs (164 atoms): 819 to 1,460 s each on 16 vCPUs (AMD EPYC)."]}